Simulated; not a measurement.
{"fragment": "CH2CC", "formula": "C3H2", "face": "Ru(0001)", "about": "Part of a network of reactions for the thermal atomic layer deposition of Ru on itself. The slab was cut from the crystal at rev-vdW-DF2's lattice (a = 2.711, c = 4.276 Å), and is 6.4 Å thick, with its lowest 50% of atoms held. In rev-vdW-DF2's tests of this slab with Cl, CO and an adatom, a finer k-mesh than the energies' moved an energy of adsorption by up to 0.01 eV (0.5%), a wider cell (where the site was the same) by 0.01 eV (0.6%), and more held layers by 0.07 eV (3.3%), where the percentages are of those energies' mean size.", "method": "Plane-wave PAW DFT. rev-vdW-DF2 made the structures and vibrations, from starts that learned potentials proposed, and r²SCAN+rVV10, optB88-vdW and RPBE are single points on those structures. optB88-vdW is close kin to rev-vdW-DF2, so their agreement shows little, and RPBE has no dispersion, so it binds large fragments too weakly. A star marks what is adsorbed. Each fragment is alone in its cell on a clean face, where a film that grows is crowded and rough. Energies are electronic, with no zero-point energy unless they say so. The slab is Ru64, with its lowest 32 atoms held, in a cell of 1.02 nm² by 22.5 Å, with a dipole correction. Its k-mesh is 2×2 shifted for structures and 3×3 shifted for energies, which are extrapolated from a Gaussian smearing of 0.2 eV. Each energy had a search for lower electronic states. rev-vdW-DF2's also tested for a magnet, and the other methods have spin only where it found one. Free molecules and solids were relaxed in rev-vdW-DF2 too, in cells and meshes of their own, and each method has one cutoff for them and the slab. Atoms count as bonded within 1.22 times the sum of their covalent radii plus 0.1 Å, and hollows of different stacking aren't told apart. Wavenumbers are with the slab held still, so by the reduced mass the stretch of a bond to one of its atoms is too low, by up to about half where that atom is much the lighter.", "search": "The learned potential PET-MAD relaxed 48 starts, which were made by docking it at random sites. It then tried 32 changes to the lowest. Another learned potential relaxed 96 more starts. DFT relaxed 4 of the proposed structures.", "known_errors": ["Against 9 binding energies of H, O and small molecules on Ru, Rh and Ir, derived from measurements, the mean absolute error was 0.33 eV (29% of the mean size) in rev-vdW-DF2, 0.49 (43%) in r²SCAN+rVV10, 0.33 (29%) in optB88-vdW and 0.29 (25%) in RPBE. In rev-vdW-DF2, all of them were too strong. RPBE's error is mostly that of NH₃ and two alkanes, which it binds too weakly or not at all. In rev-vdW-DF2, 7 differences between them of over 0.2 eV (0.61 on average) were 25% off, and 100% had the right sign. So rev-vdW-DF2 missed our pass mark (0.2 eV and 25%, with differences under 50% off and 85% right in sign). Trends between faces are barely tested. No measured case had a halogen, a precursor or a large ligand, or was on Mo or a compound.", "A random 75 early fragments were searched again, about three times as hard and from another seed. In rev-vdW-DF2 that found a state over 0.1 eV lower (3% of a mean formation energy) in 6 of them, by at most 0.8 eV. The larger ones among them had had about 50 to 65 starts on PET-MAD, where later ones have 112."], "first_starts_that_became_something_else_on_PET-MAD": {"cyclo[CCCH2]*": 1}, "formation_energy_eV": {"reaction": "3 CH4(g) → CH2CC* + 5 H2(g)", "rev-vdW-DF2": 2.99, "r²SCAN+rVV10": 3.26, "optB88-vdW": 3.1, "RPBE": 4.05, "range": "1.06 eV, 32% of their mean size (0.27 eV without RPBE)", "signs": "agree"}, "in_rev-vdW-DF2": {"bonded": "C to 3 Ru (×2); C to 1 Ru", "bonds_to_the_slab_Å": {"C1–Ru(s)": [2.0, 2.07, 2.15], "C2–Ru(s)": [2.1, 2.37, 2.41], "C3–Ru(s)": [2.24]}, "own_bonds_Å": {"C1–C2": 1.37, "C2–C3": 1.42, "C3–H4": 1.1, "C3–H5": 1.09}, "bader_charge_e": -0.74, "bader_charges_e": {"C1": -0.44, "C2": -0.34, "C3": -0.07, "H4": 0.05, "H5": 0.06}, "work_function_eV": {"clean": 5.3, "with_it": 5.05}, "d_band_centre_of_the_bonded_atoms_when_clean_eV": -1.46, "largest_move_of_a_slab_atom_Å": 0.12, "wavenumbers_cm-1": "129 188 235 343 352 384 517 627 857 917 995 1391 1496 2992 3070", "poses_and_their_eV_above_it_on_the_structures_mesh": [["C to 3 Ru (×2); C to 1 Ru", 0.0], ["C to 3 Ru (×2); C to 1 Ru", 0.14], ["C to 3 Ru; C to 1 Ru", 0.38]], "structure_Å": "C1 0.00 0.00 1.32; C2 1.00 0.88 1.65; C3 2.17 1.39 2.26; H4 2.81 0.69 2.83; H5 2.12 2.40 2.68; Ru(s) -1.41 -0.74 0.11; Ru(s) 1.41 -0.81 0.03; Ru(s) -0.04 1.72 0.04; Ru(s) 2.69 1.61 0.10"}, "run_times": ["a search for a fragment's poses with the learned potential PET-MAD (69 atoms): 157 s on 16 vCPUs (AMD EPYC).", "relaxations with a learned potential, and not DFT (69 atoms): 9 s on one shared H100.", "rev-vdW-DF2 relaxation of a slab, 5 runs (64 to 69 atoms): 29 to 119 s each on 16 vCPUs (AMD EPYC).", "rev-vdW-DF2 single point on a slab, with a search for lower electronic states, 3 runs (64 to 69 atoms): 16 to 310 s each on 16 vCPUs (AMD EPYC).", "r²SCAN+rVV10 single point on a slab, with a search for lower electronic states, 2 runs (64 to 69 atoms): 118 to 130 s each on 16 vCPUs (AMD EPYC).", "optB88-vdW single point on a slab, with a search for lower electronic states, 2 runs (64 to 69 atoms): 32 to 47 s each on 16 vCPUs (AMD EPYC).", "RPBE single point on a slab, with a search for lower electronic states, 2 runs (64 to 69 atoms): 24 to 45 s each on 16 vCPUs (AMD EPYC).", "rev-vdW-DF2 force constants of an adsorbate by finite differences in the DFT code (69 atoms): 558 s on 16 vCPUs (AMD EPYC)."]}